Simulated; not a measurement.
{"title": "The resistivity that dilute N adds to Al8Mo3", "method": "Plane-wave PAW DFT in our DFT code, at 570 eV with a Fermi–Dirac smearing of 0.1 eV. In a small cell of 55 sites, r²SCAN relaxed each defect from one or more shaken starts with no symmetry, and the lowest end was searched for lower electronic and magnetic states in each functional but LAK, which is run without spin, and only where r²SCAN finds no moment. A moment that gains under 0.01 eV is dropped. That form, and up to two within 0.2 eV of it, were then relaxed with their symmetry held in a large cell of 220 sites at the crystal's own lattice, which chose between them. The resistivity is that of a lone defect in the infinite metal, to all orders in the large cell's self-consistent potential (on 3×3×3 k-points), and is averaged over its equivalent sites and orientations. One at.% is one defect for each 100 of the crystal's atoms. At the Al site 4i (number 2), the Al site 4i (number 3), the Mo site 2a and the Mo site 4i, a separate search in that small cell began with the guest in holes beside the empty site, or in the place of an unlike neighbour that had moved onto it. A few of its lowest new ends were further starts, and were ranked in the large cell too. One is taken if it's lower by about 0.02 eV or more. PBEsol, RPBE and LAK take the same structure, scaled to their own volume of the crystal. It's the cold, dilute limit, with no phonons, clusters or Kondo effect, and with no spin–orbit coupling unless that is named.", "our tests": "In our r²SCAN tests on about ten symmetric defects in six good metals, a denser mesh or a smearing of 0.04 eV changed the resistivity by at most 2%, and a cell of half the size by at most 4% (or 5% for one very weak scatterer). On 28 impurities' places, about twice as many fresh starts of the same kinds found nothing lower by more than about 0.01 eV, but other kinds of start often did. The functionals' spread is no bound on the error. Every guest between the sites also had a separate search, which began with it in a host atom's place. That found a lower form for about one in twelve, all in compounds, and their records give that form or tell of it. About half of all the guests between the sites also had a wider search in VASP, which led to a form lower than ours for about 4% of them, so some of the rest probably have one too. Where H, B, C, N, O, F, P, S, Cl or Ar stands for a host atom, it was also searched from farther off that site. That found a lower form or pair at about one site in five, as their records say. Other guests had that search only in a few roomy hosts. About 600 of the searched sites also had a wider search in VASP, which led to a still lower form or pair at about 4% of them, so some of the rest probably have one too.", "lab check": "This method passed its lab check on elemental metals. The main method differed from the measured residual resistivities of 67 solutes and vacancies, in 12 elemental metals, by 30% on average, where our limit for passing is 35%. The 6 vacancies were off by a factor of 1.6 on average (5 too high), and the 12 solutes in cobalt by a factor of 1.6 on average (11 too low). The worst was a magnetic solute, too low by a factor of 4.9 in r²SCAN, but within a quarter in three other functionals. The main method differed from 6 less certain values, among them Ru's only two, by a factor of 2.3 on average. We found no measurement for Rh, Ir or a compound.", "host": {"formula": "Al8Mo3", "structure": "space group C2/m", "space group": "C2/m (12)", "a, b and c in r²SCAN, Å": [9.174, 3.634, 10.027], "α, β and γ, degrees": [90.0, 100.9, 90.0]}, "defects": [{"defect": "N between the sites", "the added resistivity in the dilute limit, in µΩ·cm per at.%, as a mean over directions": {"r²SCAN": 6180.0, "PBEsol": 6110.0, "RPBE": 6580.0, "LAK": 6750.0}, "the methods' range, as % of their mean": 10, "that resistivity along each axis, in r²SCAN": {"a": 4430.0, "b": 10200.0, "c": 4280.0}, "that resistivity from the small cell, in r²SCAN": {"relaxed": 3610.0}, "the relaxed defect, in r²SCAN": {"nearest atoms' distances from it, Å (and those of their sites in the perfect crystal)": ["1 Al at 1.94 (1.91)", "2 Al at 1.97 (1.82)", "1 Al at 2.13 (2.11)", "1 Mo at 2.15 (2.17)", "1 Mo at 2.23 (2.24)"], "largest move of a host atom, Å": 0.15, "swelling of the crystal at a fixed number of sites, Å³, from the stress": 3.7}, "search": {"starts": 7, "of which ended in this form": 2, "next lowest ends, in r²SCAN": [{"eV higher, in the small cell": 0.76, "nearest atoms": {"Al": 5, "Mo": 1}, "shortest distance, Å": 1.92}, {"eV higher, in the small cell": 0.77, "nearest atoms": {"Al": 3, "Mo": 2}, "shortest distance, Å": 1.83}, {"eV higher, in the small cell": 0.77, "nearest atoms": {"Al": 5, "Mo": 1}, "shortest distance, Å": 1.9}]}, "doubts": ["Some of these results are doubtful; see the notes after them."], "notes_on_the_results": {"doubts": ["Defects add very much in this crystal, as they do in semimetals. The value is only the slope at vanishing concentration, with the pure, cold crystal's Fermi level. A whole at.% would shift and blur the bands, and may add far less, as it may at room temperature.", "The small cell's value is 42% lower, so the large one's may not have converged.", "In r²SCAN, PBEsol, RPBE and LAK the program warns that the defect's disturbance fills the supercell."]}}, {"defect": "N bound to a vacancy on the Al site 4i (number 1)", "the added resistivity in the dilute limit, in µΩ·cm per at.%, as a mean over directions": {"r²SCAN": 1800.0, "PBEsol": 1630.0, "RPBE": 1630.0, "LAK": 1830.0}, "the methods' range, as % of their mean": 12, "that resistivity along each axis, in r²SCAN": {"a": 1380.0, "b": 2500.0, "c": 1580.0}, "that resistivity from the small cell, in r²SCAN": {"relaxed": 1750.0, "with the host's atoms left on their sites": 1910.0}, "the relaxed defect, in r²SCAN": {"nearest atoms' distances from it, Å (and those of their sites in the perfect crystal)": ["2 Al at 1.89 (1.83)", "1 Al at 1.94 (1.82)", "1 Al at 2.06 (2.29)", "1 Mo at 2.06 (1.86)"], "largest move of a host atom, Å": 0.26, "distance from the site's middle, Å": 2.16, "swelling of the crystal at a fixed number of sites, Å³, from the stress": -0.4}, "search": {"starts": 7, "of which ended in this form": 2, "next lowest ends, in r²SCAN": [{"eV higher, in the small cell": 0.39, "nearest atoms": {"Al": 3, "Mo": 2}, "shortest distance, Å": 1.85}, {"eV higher, in the small cell": 0.61, "nearest atoms": {"Al": 3, "Mo": 2}, "shortest distance, Å": 1.9}, {"eV higher, in the small cell": 0.88, "nearest atoms": {"Al": 4, "Mo": 1}, "shortest distance, Å": 1.89}]}, "doubts": ["Some of these results are doubtful; see the notes after them."], "notes_on_the_results": {"doubts": ["Defects add very much in this crystal, as they do in semimetals. The value is only the slope at vanishing concentration, with the pure, cold crystal's Fermi level. A whole at.% would shift and blur the bands, and may add far less, as it may at room temperature."]}}, {"defect": "N bound to a vacancy on the Al site 4i (number 2)", "the added resistivity in the dilute limit, in µΩ·cm per at.%, as a mean over directions": {"r²SCAN": 153.0, "PBEsol": 168.0, "RPBE": 172.0, "LAK": 147.0}, "the methods' range, as % of their mean": 16, "that resistivity along each axis, in r²SCAN": {"a": 124.0, "b": 204.0, "c": 138.0}, "that resistivity from the small cell, in r²SCAN": {"relaxed": 169.0, "with the host's atoms left on their sites": 210.0}, "the relaxed defect, in r²SCAN": {"nearest atoms' distances from it, Å (and those of their sites in the perfect crystal)": ["2 Mo at 1.90 (1.82)", "1 Al at 2.04 (1.99)", "1 Al at 2.13 (2.03)", "1 Al at 2.22 (2.17)"], "largest move of a host atom, Å": 0.14, "distance from the site's middle, Å": 1.86, "swelling of the crystal at a fixed number of sites, Å³, from the stress": 1.4}, "search": {"starts": 10, "of which ended in this form": 1, "next lowest ends, in r²SCAN": [{"eV higher, in the large cell": 0.66, "nearest atoms": {"Mo": 2, "Al": 3}, "shortest distance, Å": 1.91}, {"eV higher, in the small cell": 0.95, "nearest atoms": {"Al": 3, "Mo": 2}, "shortest distance, Å": 1.93}, {"eV higher, in the small cell": 2.45, "nearest atoms": {"Mo": 3}, "shortest distance, Å": 1.97}]}, "doubts": ["Some of these results are doubtful; see the notes after them."], "notes_on_the_results": {"doubts": ["Defects add very much in this crystal, as they do in semimetals. The value is only the slope at vanishing concentration, with the pure, cold crystal's Fermi level. A whole at.% would shift and blur the bands, and may add far less, as it may at room temperature."]}}, {"defect": "N bound to a vacancy on the Al site 4i (number 3)", "the added resistivity in the dilute limit, in µΩ·cm per at.%, as a mean over directions": {"r²SCAN": 4570.0, "PBEsol": 4310.0, "RPBE": 4370.0, "LAK": 4760.0}, "the methods' range, as % of their mean": 10, "that resistivity along each axis, in r²SCAN": {"a": 3400.0, "b": 6710.0, "c": 3680.0}, "that resistivity from the small cell, in r²SCAN": {"relaxed": 5780.0, "with the host's atoms left on their sites": 13800.0}, "the relaxed defect, in r²SCAN": {"nearest atoms' distances from it, Å (and those of their sites in the perfect crystal)": ["2 Al at 1.91 (1.82)", "1 Al at 1.99 (2.05)", "1 Mo at 2.14 (2.12)", "1 Mo at 2.24 (2.30)"], "largest move of a host atom, Å": 0.21, "distance from the site's middle, Å": 1.95, "swelling of the crystal at a fixed number of sites, Å³, from the stress": -1.9}, "search": {"starts": 9, "of which ended in this form": 1, "next lowest ends, in r²SCAN": [{"eV higher, in the large cell": 0.55, "nearest atoms": {"Al": 4, "Mo": 1}, "shortest distance, Å": 1.92}, {"eV higher, in the small cell": 0.89, "nearest atoms": {"Al": 3, "Mo": 2}, "shortest distance, Å": 1.85}, {"eV higher, in the small cell": 1.19, "nearest atoms": {"Al": 3, "Mo": 2}, "shortest distance, Å": 1.89}]}, "doubts": ["Some of these results are doubtful; see the notes after them."], "notes_on_the_results": {"doubts": ["Defects add very much in this crystal, as they do in semimetals. The value is only the slope at vanishing concentration, with the pure, cold crystal's Fermi level. A whole at.% would shift and blur the bands, and may add far less, as it may at room temperature.", "The small cell's value is 26% higher, so the large one's may not have converged."]}}, {"defect": "N bound to a vacancy on the Al site 4i (number 4)", "the added resistivity in the dilute limit, in µΩ·cm per at.%, as a mean over directions": {"r²SCAN": 1840.0, "PBEsol": 1390.0, "RPBE": 1570.0, "LAK": 2610.0}, "the methods' range, as % of their mean": 66, "that resistivity along each axis, in r²SCAN": {"a": 1330.0, "b": 2770.0, "c": 1490.0}, "that resistivity from the small cell, in r²SCAN": {"relaxed": 1770.0, "with the host's atoms left on their sites": 1940.0}, "the relaxed defect, in r²SCAN": {"nearest atoms' distances from it, Å (and those of their sites in the perfect crystal)": ["1 Al at 1.89 (1.94)", "1 Al at 1.93 (1.72)", "1 Al at 2.00 (2.05)", "1 Mo at 2.09 (2.13)", "1 Mo at 2.26 (2.31)"], "largest move of a host atom, Å": 0.22, "distance from the site's middle, Å": 1.93, "swelling of the crystal at a fixed number of sites, Å³, from the stress": -0.3}, "search": {"starts": 7, "of which ended in this form": 3, "next lowest ends, in r²SCAN": [{"eV higher, in the large cell": 0.04, "nearest atoms": {"Al": 3, "Mo": 2}, "shortest distance, Å": 1.88}, {"eV higher, in the small cell": 1.39, "nearest atoms": {"Al": 3, "Mo": 3}, "shortest distance, Å": 1.93}, {"eV higher, in the small cell": 1.45, "nearest atoms": {"Al": 3, "Mo": 3}, "shortest distance, Å": 1.93}]}, "doubts": ["Some of these results are doubtful; see the notes after them."], "notes_on_the_results": {"doubts": ["Defects add very much in this crystal, as they do in semimetals. The value is only the slope at vanishing concentration, with the pure, cold crystal's Fermi level. A whole at.% would shift and blur the bands, and may add far less, as it may at room temperature."]}}, {"defect": "N bound to a vacancy on the Mo site 2a", "the added resistivity in the dilute limit, in µΩ·cm per at.%, as a mean over directions": {"r²SCAN": 2270.0, "PBEsol": 2400.0, "RPBE": 2430.0, "LAK": 2120.0}, "the methods' range, as % of their mean": 13, "that resistivity along each axis, in r²SCAN": {"a": 1920.0, "b": 3430.0, "c": 1660.0}, "that resistivity from the small cell, in r²SCAN": {"relaxed": 2010.0, "with the host's atoms left on their sites": 2670.0}, "the relaxed defect, in r²SCAN": {"nearest atoms' distances from it, Å (and those of their sites in the perfect crystal)": ["2 Al at 1.91 (1.90)", "1 Al at 1.94 (1.96)", "1 Al at 2.05 (2.11)"], "largest move of a host atom, Å": 0.15, "distance from the site's middle, Å": 1.57, "swelling of the crystal at a fixed number of sites, Å³, from the stress": -0.8}, "search": {"starts": 8, "of which ended in this form": 1, "next lowest ends, in r²SCAN": [{"eV higher, in the large cell": 0.1, "nearest atoms": {"Al": 4}, "shortest distance, Å": 1.92}, {"eV higher, in the small cell": 0.46, "nearest atoms": {"Al": 4, "Mo": 1}, "shortest distance, Å": 1.88}, {"eV higher, in the small cell": 2.45, "nearest atoms": {"Al": 4, "Mo": 1}, "shortest distance, Å": 1.86}]}, "doubts": ["Some of these results are doubtful; see the notes after them."], "notes_on_the_results": {"doubts": ["Defects add very much in this crystal, as they do in semimetals. The value is only the slope at vanishing concentration, with the pure, cold crystal's Fermi level. A whole at.% would shift and blur the bands, and may add far less, as it may at room temperature.", "In r²SCAN, PBEsol, RPBE and LAK the program warns that the defect's disturbance fills the supercell."]}}, {"defect": "N bound to a vacancy on the Mo site 4i", "the added resistivity in the dilute limit, in µΩ·cm per at.%, as a mean over directions": {"r²SCAN": 3800.0, "PBEsol": 4030.0, "RPBE": 4350.0, "LAK": 4430.0}, "the methods' range, as % of their mean": 15, "that resistivity along each axis, in r²SCAN": {"a": 3030.0, "b": 5900.0, "c": 2770.0}, "that resistivity from the small cell, in r²SCAN": {"relaxed": 7030.0, "with the host's atoms left on their sites": 7080.0}, "the relaxed defect, in r²SCAN": {"nearest atoms' distances from it, Å (and those of their sites in the perfect crystal)": ["2 Al at 1.90 (1.83)", "1 Al at 1.98 (2.04)", "1 Al at 2.01 (1.97)", "1 Al at 2.23 (2.37)"], "largest move of a host atom, Å": 0.16, "distance from the site's middle, Å": 1.74, "swelling of the crystal at a fixed number of sites, Å³, from the stress": 0.9}, "search": {"starts": 12, "of which ended in this form": 1, "next lowest ends, in r²SCAN": [{"eV higher, in the large cell": 0.28, "nearest atoms": {"Al": 4, "Mo": 1}, "shortest distance, Å": 1.92}, {"eV higher, in the large cell": 0.33, "nearest atoms": {"Al": 5}, "shortest distance, Å": 1.91}, {"eV higher, in the large cell": 0.42, "nearest atoms": {"Al": 4, "Mo": 1}, "shortest distance, Å": 1.92}]}, "doubts": ["Some of these results are doubtful; see the notes after them."], "notes_on_the_results": {"doubts": ["Defects add very much in this crystal, as they do in semimetals. The value is only the slope at vanishing concentration, with the pure, cold crystal's Fermi level. A whole at.% would shift and blur the bands, and may add far less, as it may at room temperature.", "The small cell's value is 85% higher, so the large one's may not have converged.", "In r²SCAN, PBEsol, RPBE and LAK the program warns that the defect's disturbance fills the supercell.", "In PBEsol the sum over the host's states may be over 5% off, by the program's own estimate."]}}], "where it sits": {"about": "Each place's energy over the lowest one's, in eV, with any host atom that it replaces returned to the crystal. Vibrations are left out, and this doesn't say how much dissolves. The energies depend on the host's chemical potentials, and are given at the two outer bounds, where one of its own point defects costs nothing. A compound that forms a second phase first can stop an eV or more short of either. A functional is left out if those defects lack it, or if in it they would form by themselves. A place that is lowest at both bounds is lowest at any composition, and otherwise these don't settle it.", "at the bound that is rich in Al": {"between the sites": {"r²SCAN": 0.3, "PBEsol": 0.04, "RPBE": 0.24}, "bound to a vacancy on the Al site 4i (number 1)": {"r²SCAN": 2.57, "PBEsol": 2.29, "RPBE": 2.26}, "bound to a vacancy on the Al site 4i (number 2)": {"r²SCAN": 2.02, "PBEsol": 1.61, "RPBE": 1.57}, "bound to a vacancy on the Al site 4i (number 3)": {"r²SCAN": 2.39, "PBEsol": 2.07, "RPBE": 2.06}, "bound to a vacancy on the Al site 4i (number 4)": {"r²SCAN": 2.69, "PBEsol": 2.39, "RPBE": 2.35}, "bound to a vacancy on the Mo site 2a": {"r²SCAN": 0.23, "PBEsol": 0.1, "RPBE": 0.11}, "bound to a vacancy on the Mo site 4i": {"r²SCAN": 0.0, "PBEsol": 0.0, "RPBE": 0.0}}, "at the bound that is rich in Mo": {"between the sites": {"r²SCAN": 0.0, "PBEsol": 0.0, "RPBE": 0.0}, "bound to a vacancy on the Al site 4i (number 1)": {"r²SCAN": 1.22, "PBEsol": 1.34, "RPBE": 1.13}, "bound to a vacancy on the Al site 4i (number 2)": {"r²SCAN": 0.67, "PBEsol": 0.65, "RPBE": 0.44}, "bound to a vacancy on the Al site 4i (number 3)": {"r²SCAN": 1.05, "PBEsol": 1.12, "RPBE": 0.93}, "bound to a vacancy on the Al site 4i (number 4)": {"r²SCAN": 1.35, "PBEsol": 1.44, "RPBE": 1.22}, "bound to a vacancy on the Mo site 2a": {"r²SCAN": 2.7, "PBEsol": 2.49, "RPBE": 2.24}, "bound to a vacancy on the Mo site 4i": {"r²SCAN": 2.47, "PBEsol": 2.39, "RPBE": 2.14}}, "halfway between those": {"between the sites": {"r²SCAN": 0.0, "PBEsol": 0.0, "RPBE": 0.0}, "bound to a vacancy on the Al site 4i (number 1)": {"r²SCAN": 1.74, "PBEsol": 1.8, "RPBE": 1.57}, "bound to a vacancy on the Al site 4i (number 2)": {"r²SCAN": 1.19, "PBEsol": 1.11, "RPBE": 0.89}, "bound to a vacancy on the Al site 4i (number 3)": {"r²SCAN": 1.57, "PBEsol": 1.57, "RPBE": 1.38}, "bound to a vacancy on the Al site 4i (number 4)": {"r²SCAN": 1.87, "PBEsol": 1.89, "RPBE": 1.67}, "bound to a vacancy on the Mo site 2a": {"r²SCAN": 1.32, "PBEsol": 1.27, "RPBE": 1.06}, "bound to a vacancy on the Mo site 4i": {"r²SCAN": 1.08, "PBEsol": 1.17, "RPBE": 0.95}}}, "series": ["The resistivity of N between the sites in conductors for wiring (those whose own defects typically add over 60 µΩ·cm per at.%)", "The resistivity of foreign atoms between the sites of Al8Mo3", "The resistivity of N in place of an atom in conductors for wiring (those whose own defects typically add over 60 µΩ·cm per at.%)", "The resistivity of foreign atoms on the Al site 4i (number 1) of Al8Mo3", "The resistivity of foreign atoms on the Al site 4i (number 2) of Al8Mo3", "The resistivity of foreign atoms on the Al site 4i (number 3) of Al8Mo3", "The resistivity of foreign atoms on the Al site 4i (number 4) of Al8Mo3", "The resistivity of foreign atoms on the Mo site 2a of Al8Mo3", "The resistivity of foreign atoms on the Mo site 4i of Al8Mo3"], "structures, in r²SCAN": {"crystal": {"primitive vectors, Å": [[0.0, -3.6336, 0.0], [-4.5869, 1.8168, 0.0011], [1.8983, 0.0, -9.8452]], "atoms, Å": ["Al -1.918 -1.8168 -0.887", "Al -0.7706 0 -8.9571", "Al 1.1952 -1.8168 -8.0773", "Al -3.8838 0 -1.7669", "Al -1.5044 -1.8168 -7.1116", "Al -1.1843 0 -2.7325", "Al -0.3399 -1.8168 -4.5106", "Al -2.3487 0 -5.3335", "Mo 0 0 0", "Mo -3.0722 -1.8168 -3.3543", "Mo 0.3836 0 -6.4898"], "supercell, in primitive vectors": [[-2, 1, -1], [-3, -1, 1], [-1, 3, 1]]}, "N between the sites": {"place in the crystal, Å": [-0.421, 0.0, -4.479], "nearest atoms, from there": ["N 0 0 0", "Al -0.848 0 1.739", "Al 0.057 1.966 -0.025", "Al 0.057 -1.966 -0.025", "Al -1.971 0 -0.821", "Mo 0.856 0 -1.971", "Mo 1.972 0 1.036", "Al -1.08 1.836 -2.668", "Al -1.08 -1.836 -2.668", "Al 2.71 -1.897 -0.871", "Al 2.71 1.897 -0.871", "Mo -2.69 1.85 1.143", "Mo -2.69 -1.85 1.143", "Al 1.167 -1.817 2.714", "Al 1.167 1.817 2.714", "Al -0.776 -3.649 1.793", "Al -0.776 3.649 1.793", "Al -1.945 -3.651 -0.845", "Al -1.945 3.651 -0.845", "Mo 0.807 -3.636 -2.003", "Mo 0.807 3.636 -2.003", "Mo 1.934 3.636 1.117", "Mo 1.934 -3.636 1.117", "Al -1.5 1.817 3.583", "Al -1.5 -1.817 3.583", "Al 1.621 1.817 -3.592", "Al 1.621 -1.817 -3.592"]}, "N bound to a vacancy on the Al site 4i (number 1)": {"place in the crystal, Å": [-1.918, -1.817, -0.887], "nearest atoms, from there": ["N 0.656 0 -2.059", "Al -0.694 1.626 1.61", "Al -0.694 -1.626 1.61", "Al 2.371 0 -0.921", "Al 0.707 -1.861 -1.729", "Al 0.707 1.861 -1.729", "Al -1.982 -1.74 -0.881", "Al -1.982 1.74 -0.881", "Mo 1.982 -1.874 0.893", "Mo 1.982 1.874 0.893", "Al 1.258 0 2.593", "Mo -2.768 0 0.908", "Mo -1.308 0 -2.677", "Al -0.012 -3.62 0.037", "Al -0.012 3.62 0.037", "Al -1.471 0 3.583", "Al 1.735 0 -3.67", "Al 3.835 0 1.742", "Al -3.887 0 -1.85", "Mo -1.17 -3.611 -2.457", "Mo -1.17 3.611 -2.457", "Mo -2.677 3.626 0.877", "Mo -2.677 -3.626 0.877", "Al 2.661 -3.642 -0.877", "Al 2.661 3.642 -0.877", "Mo 0.42 1.798 4.226", "Mo 0.42 -1.798 4.226"]}, "N bound to a vacancy on the Al site 4i (number 2)": {"place of the site that lost its atom, Å": [1.195, -1.817, -8.077], "nearest atoms, from there": ["N -0.838 0 1.658", "Al 2.486 0 -0.862", "Mo -0.832 -1.904 1.633", "Mo -0.832 1.904 1.633", "Mo 0.705 1.864 -1.79", "Mo 0.705 -1.864 -1.79", "Al 1.837 -1.841 0.93", "Al 1.837 1.841 0.93", "Al -1.918 -1.856 -0.881", "Al -1.918 1.856 -0.881", "Al -1.163 0 -2.593", "Al -2.734 0 0.904", "Al 1.084 0 2.774", "Al 0.012 -3.652 -0.033", "Al 0.012 3.652 -0.033", "Al 1.402 0 -3.49", "Al -1.541 0 3.667", "Mo 3.705 0 1.583", "Mo -3.837 0 -1.715", "Al 2.615 -3.642 -0.888", "Al 2.615 3.642 -0.888", "Al 3.356 1.799 -2.638", "Al 3.356 -1.799 -2.638", "Al -2.716 -3.686 0.952", "Al -2.716 3.686 0.952", "Al -1.205 3.654 -2.662", "Al -1.205 -3.654 -2.662"]}, "N bound to a vacancy on the Al site 4i (number 3)": {"place of the site that lost its atom, Å": [-1.504, -1.817, -7.112], "nearest atoms, from there": ["N -0.729 0 1.805", "Al 0.705 -1.659 -1.717", "Al 0.705 1.659 -1.717", "Al -0.801 -1.902 1.71", "Al -0.801 1.902 1.71", "Al 1.157 0 2.437", "Al -1.878 -1.745 -0.951", "Al -1.878 1.745 -0.951", "Mo 1.984 -1.892 0.651", "Mo 1.984 1.892 0.651", "Mo -2.722 0 0.771", "Al 2.689 0 -0.9", "Mo -1.212 0 -2.789", "Al 0.031 -3.622 -0.064", "Al 0.031 3.622 -0.064", "Al 1.488 0 -3.61", "Mo -1.632 0 3.749", "Al 3.755 0 1.753", "Al -3.846 0 -1.822", "Mo -2.679 3.613 0.623", "Mo -2.679 -3.613 0.623", "Al 1.168 -3.665 2.591", "Al 1.168 3.665 2.591", "Al 2.707 -3.639 -0.976", "Al 2.707 3.639 -0.976", "Mo -1.192 -3.621 -2.72", "Mo -1.192 3.621 -2.72", "Al 0.304 -1.831 4.408", "Al 0.304 1.831 4.408"]}, "N bound to a vacancy on the Al site 4i (number 4)": {"place in the crystal, Å": [-0.34, -1.817, -4.511], "nearest atoms, from there": ["N -0.126 -1.922 -0.026", "Al -0.803 1.708 1.638", "Al -0.897 -1.717 1.683", "Al 2.486 0.097 -0.817", "Mo 0.76 -1.844 -1.917", "Al -1.085 0.041 -2.575", "Al -1.98 -1.836 -0.778", "Mo 1.857 -1.839 1.053", "Mo 0.744 1.887 -2", "Al -1.992 1.876 -0.833", "Mo 1.876 1.862 1.152", "Al 1.08 0.013 2.691", "Mo -2.87 0.008 1.117", "Al 0.013 3.642 -0.01", "Al 1.543 0.007 -3.518", "Al -0.01 -3.848 0.012", "Al -1.581 0.02 3.576", "Al 3.723 0.007 1.746", "Mo -3.802 -0.003 -1.887", "Al 2.589 3.66 -0.833", "Al 2.626 -3.725 -0.841", "Al -1.156 3.659 -2.614", "Al 3.418 -1.809 -2.578", "Al 1.026 3.635 2.73", "Al 1.079 -3.634 2.732", "Al -1.151 -3.676 -2.652", "Al 3.428 1.834 -2.617"]}, "N bound to a vacancy on the Mo site 2a": {"place of the site that lost its atom, Å": [0.0, 0.0, 0.0], "nearest atoms, from there": ["N -1.438 0 -0.639", "Al 0.724 -1.715 -1.66", "Al 0.724 1.715 -1.66", "Al -0.656 1.723 1.706", "Al -0.656 -1.723 1.706", "Al 1.937 -1.81 0.889", "Al 1.937 1.81 0.889", "Al -2.665 0 0.867", "Al -1.935 1.823 -0.895", "Al -1.935 -1.823 -0.895", "Al 2.708 0 -0.898", "Al -1.23 0 -2.674", "Al 1.2 0 2.823", "Mo 0.007 -3.625 0.004", "Mo 0.007 3.625 0.004", "Mo -1.529 0 3.362", "Mo 1.529 0 -3.363", "Al 3.838 0 1.736", "Al -3.859 0 -1.756", "Al -2.652 3.607 0.894", "Al -2.652 -3.607 0.894", "Al 2.663 3.629 -0.893", "Al 2.663 -3.629 -0.893", "Al -1.172 -3.604 -2.719", "Al -1.172 3.604 -2.719", "Al 1.179 -3.628 2.721", "Al 1.179 3.628 2.721"]}, "N bound to a vacancy on the Mo site 4i": {"place of the site that lost its atom, Å": [-3.072, -1.817, -3.354], "nearest atoms, from there": ["N 1.666 0 0.497", "Al -0.812 -1.737 1.454", "Al -0.812 1.737 1.454", "Al 1.185 0 2.422", "Al 1.897 -1.884 0.571", "Al 1.897 1.884 0.571", "Al 0.661 -1.918 -2.005", "Al 0.661 1.918 -2.005", "Al -2.798 0 0.625", "Al -1.888 -1.876 -1.178", "Al -1.888 1.876 -1.178", "Al 2.868 0 -1.115", "Mo -1.154 0 -3.095", "Mo -1.507 0 3.284", "Mo -0.013 -3.658 0.002", "Mo -0.013 3.658 0.002", "Al 3.662 0 1.491", "Al 1.542 0 -3.642", "Al -3.861 0 -1.985", "Al 1.14 -3.614 2.455", "Al 1.14 3.614 2.455", "Al -2.699 3.654 0.649", "Al -2.699 -3.654 0.649", "Al 0.399 1.805 4.205", "Al 0.399 -1.805 4.205", "Al -3.429 -1.828 2.462", "Al -3.429 1.828 2.462"]}}, "run_times": ["r²SCAN relaxation of the perfect crystal in our DFT code (11 atoms): 88 s on 8 vCPUs (AMD EPYC).", "r²SCAN relaxations from several starts, without symmetry, in our DFT code, 11 runs (55 to 56 atoms): 174 to 2,901 s each on 16 vCPUs (AMD EPYC, Intel Xeon, Intel Xeon 6975P-C, Intel Xeon Platinum 8488C).", "r²SCAN search for lower electronic states in our DFT code, 7 runs (55 to 56 atoms): 184 to 565 s each on 16 vCPUs (AMD EPYC, AMD EPYC 9R45, Intel Xeon).", "PBEsol stresses of the perfect crystal, for its volume, in our DFT code (11 atoms): 145 s on 8 vCPUs (AMD EPYC).", "PBEsol search for lower electronic states in our DFT code, 7 runs (55 to 56 atoms): 97 to 300 s each on 16 vCPUs (AMD EPYC, Intel Xeon, Intel Xeon 6975P-C).", "RPBE stresses of the perfect crystal, for its volume, in our DFT code (11 atoms): 142 s on 8 vCPUs (AMD EPYC).", "RPBE search for lower electronic states in our DFT code, 7 runs (55 to 56 atoms): 74 to 369 s each on 16 vCPUs (AMD EPYC, AMD EPYC 9R45, Intel Xeon).", "r²SCAN relaxation in our DFT code, 12 runs (220 to 221 atoms): 339 to 1,863 s each on 16 vCPUs (AMD EPYC, AMD EPYC 9R45, Intel Xeon, Intel Xeon 6975P-C, Intel Xeon Platinum 8259CL).", "r²SCAN residual resistivity in our DFT code, 20 runs (55 to 221 atoms): 1,472 to 4,670 s each on 16 vCPUs (AMD EPYC, AMD EPYC 9R45, Intel Xeon, Intel Xeon 6975P-C).", "PBEsol residual resistivity in our DFT code, 7 runs (220 to 221 atoms): 2,052 to 6,204 s each on 16 vCPUs (AMD EPYC, Intel Xeon).", "RPBE residual resistivity in our DFT code, 7 runs (220 to 221 atoms): 1,359 to 4,029 s each on 16 vCPUs (AMD EPYC, AMD EPYC 9755, Intel Xeon, Intel Xeon 6975P-C).", "LAK stresses of the perfect crystal, for its volume, in our DFT code (11 atoms): 180 s on 8 vCPUs (AMD EPYC).", "LAK residual resistivity in our DFT code, 5 runs (220 to 221 atoms): 1,788 to 3,803 s each on 16 vCPUs (AMD EPYC, Intel Xeon, Intel Xeon 6975P-C).", "r²SCAN single point on the perfect supercell in our DFT code, 2 runs (55 to 220 atoms): 36 to 83 s each on 16 vCPUs (AMD EPYC).", "PBEsol single point on the perfect supercell in our DFT code (220 atoms): 60 s on 16 vCPUs (AMD EPYC).", "RPBE single point on the perfect supercell in our DFT code (220 atoms): 66 s on 16 vCPUs (AMD EPYC).", "r²SCAN stresses of the perfect crystal, for its volume, in our DFT code (11 atoms): 198 s on 8 vCPUs (AMD EPYC).", "r²SCAN relaxation in our DFT code, in which at least one calculation stopped for want of memory, 2 runs: 198 to 1,299 s each on 16 vCPUs (AMD EPYC 9R45, Intel Xeon 6975P-C).", "r²SCAN relaxation in our DFT code, 2 runs (220 atoms): 32 to 37 s each on one H100.", "LAK residual resistivity in our DFT code, in which at least one calculation stopped for want of memory, 2 runs: 256 to 490 s each on 16 vCPUs (AMD EPYC, Intel Xeon).", "LAK residual resistivity in our DFT code, 2 runs (220 atoms): 194 to 195 s each on one H100."]}